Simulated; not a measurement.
{"formula": "Sc6MnAs2", "space_group": "P-62m", "property": "magnetic moments under pressure", "method": {"name": "r²SCAN, from cells of slightly less and more volume with the shape and atoms relaxed, at 0 K", "program": "dft", "known_error": "In our tests of r²SCAN on three strongly magnetic metals, the net moment's fall with pressure was within 12% of the measured one in two of them, but three times too small in YFe₂, and in 29 crystals whose d ln m/d ln V was 1 or more, another meta-GGA found no magnetic order in half, and typically differed by a factor of two in the rest."}, "notes": ["The remaining notes are on the crystal's structure and ground state.", "r²SCAN can give a metal moments that are too large, or that the real one lacks, and can choose the wrong order."], "values": {"log_moment_slope_with_log_volume": 0.99, "hydrostatic_bulk_modulus_GPa": 73.9}, "structure": {"cell": {"a": 7.275, "c": 4.028}, "sites": [["Sc", "3f", 0.4106, 0, 0], ["Sc", "3g", 0.7538, 0, 0.5], ["Mn", "1a", 0, 0, 0], ["As", "2d", "1/3", "2/3", 0.5]], "relaxed_in": "r²SCAN", "starting_structure": "a calculated one, made by putting other elements into a structure from the Materials Project or the Crystallography Open Database and relaxing it with the learned potential PET-OMat"}, "ground_state": {"method": "r²SCAN", "program": "dft", "energy_above_hull_meV_per_atom": 0, "magnetic_order": "ferrimagnetic"}, "notes_on_the_results": {"notes": ["With 2% less and more volume (steps of 0.02 in ln V), and the shape and atoms relaxed, in the same magnetic order, the pressure changes by +1.53 and −1.42 GPa, which is a bulk modulus of 73.9 GPa. Each 1% of volume changes a by 0.26% and c by 0.48%.", "The integral of the spin density's size, which is 0.95 μB per atom, changes by −2.04% when squeezed and by +1.94% when stretched, so d ln m/d ln V is 0.99. The net moment changes by −0.009 and +0.008 μB per formula unit."]}, "run_times": {"this_property": ["r²SCAN relaxation in a fixed cell, 5 runs (9 atoms, 588 k-points, spin-polarised): from 20 s (1 step) to 32 s (3 steps) on 16 vCPUs (AMD EPYC), summing to 2.2 min."]}}